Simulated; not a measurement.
{"formula": "Mn5VO8", "space_group": "C2/m", "property": "a calculation that gave no result", "of": {"calculation": "magnetocrystalline anisotropy", "settings": {"functional": "r2SCAN", "self-consistent": false}}, "method": {"name": "magnetocrystalline anisotropy, for the crystal as relaxed in r²SCAN+U (U = 1.7 eV on Mn and 1 eV on V)", "program": "dft"}, "notes": ["The remaining notes are on the crystal's structure and ground state.", "In our tests on oxides of divalent Mn or Ni, the gap in r²SCAN with a U was mostly too narrow, by up to 1.8 eV.", "r²SCAN+U can choose the wrong magnetic order, or give one to a crystal that really has none."], "caution": "The crystal's structure or ground state is in some doubt; see the notes after the results.", "structure": {"cell": {"a": 19.6, "b": 6.223, "c": 5.392, "beta": 99.6}, "sites": [["Mn", "2a", 0, 0, 0], ["Mn", "2b", 0, 0.5, 0], ["Mn", "4h", 0, 0.2482, 0.5], ["Mn", "4i", 0.367, 0, 0.2396], ["Mn", "8j", 0.1322, 0.2453, 0.2567], ["V", "4i", 0.2137, 0, 0.8043], ["O", "4i", 0.0551, 0, 0.3227], ["O", "4i", 0.1843, 0, 0.086], ["O", "4i", 0.3055, 0, 0.865], ["O", "4i", 0.4294, 0, 0.6044], ["O", "8j", 0.0571, 0.2761, 0.8953], ["O", "8j", 0.1843, 0.2239, 0.6369]], "relaxed_in": "r²SCAN+U (U = 1.7 eV on Mn and 1 eV on V)", "starting_structure": "a calculated one from the Materials Project"}, "ground_state": {"method": "r²SCAN+U", "program": "dft", "energy_above_hull_meV_per_atom": 0, "magnetic_order": "ferrimagnetic"}, "notes_on_the_results": {"notes": ["The anisotropy is not settled, since the spins' response to spin–orbit coupling comes out unstable. An unstable response may be the method's fault, or the calculated collinear order may be no minimum.", "The remaining notes are on the crystal's structure and ground state.", "In rougher runs, whose k-points may differ, another magnetic order has nearly the lowest one's energy, and a gap in r²SCAN+U that is about 0.6 eV narrower."]}, "run_times": {"this_calculation": ["r²SCAN single point with force-theorem magnetic anisotropy, stopped by an error, 3 runs (28 atoms, 36 k-points, spin-polarised): 47 s to 1.7 min each on 16 vCPUs (AMD EPYC), summing to 3.4 min."]}}